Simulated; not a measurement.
{"formula": "Mg3Ti2Al18", "space_group": "Fd-3m", "property": "thermal expansion", "method": {"name": "the quasi-harmonic approximation to first order (Grüneisen's relation), by finite displacements in r²SCAN", "program": "The DFT code for the forces and stresses, with our own scripts for the phonons and their sums", "known_error": "In our test of r²SCAN on 24 metals, mostly elements, the mean coefficient near 300 K was typically 10% from the measured one, and nine in ten were within 27%."}, "notes": ["The phonons are frozen waves at one special wavevector, in a supercell of 92 atoms, with the crystal pulled and pushed by up to 0.8%.", "The modes and the stiffness are kept as at 0 K, so above 300 K a real crystal's coefficient usually rises further than these do.", "The full quasi-harmonic approximation, which lets the crystal soften as it swells, is no surer than the first order. Here the full approximation takes each frequency as a straight line in the strain. In our test on seven cubic crystals, a fifth to a third of its rise over the first-order value came from that simplification.", "In our test, a finer set of wavevectors typically moved the Grüneisen parameter of a group of modes by under 0.1, but by up to 0.4, and its mean frequency by up to 6%.", "The listed modes are at the volume of 0 K, and their Grüneisen parameters are for pressure from all sides. A single mode's is less sure than a group's, above all at a low frequency.", "Left out are defects, melting and other changes of phase, and any anharmonicity beyond the modes' shift with strain.", "In our test the first-order coefficient in plain r²SCAN was 14 to 32% too low for Li, Na, K, Mg and Al.", "A mean coefficient is over the directions, and at one temperature unless a range is named. The bulk moduli are Reuss's bound. Those at 0 and 300 K are the static lattice's at those temperatures' volumes, so they have only the softening that comes from swelling. The modes are grouped by frequency, and their Grüneisen parameters are weighted by heat capacity. Those, the thermal pressures and any compliances are at the volume of 0 K with zero-point motion, and the mean coefficient is the thermal pressure over three times the modulus there."], "caution": "Some of these results are doubtful; see the notes after them.", "values": {"mean_linear_expansion_at_300_K_1e-6_per_K": 14.8, "mean_linear_expansion_by_temperature_1e-6_per_K": {"100 K": 7.8, "200 K": 13.1, "300 K": 14.8, "400 K": 15.5, "500 K": 15.8, "700 K": 16.2, "1000 K": 16.4, "1300 K": null}, "mean_linear_expansion_from_300_to_1000_K_1e-6_per_K": 16.0, "fully_quasi_harmonic_expansion_at_300_K_1e-6_per_K": 15.9, "electrons_part_of_expansion_1e-6_per_K": 0.1, "mean_gruneisen_parameter_at_300_K": 1.72, "mean_frequency_by_third_of_the_modes_cm-1": {"lowest": 143, "middle": 221, "highest": 325}, "gruneisen_parameter_by_third_of_the_modes": {"lowest": 1.8, "middle": 1.7, "highest": 1.6}, "part_of_mean_expansion_by_third_of_the_modes_1e-6_per_K": {"lowest": 5.5, "middle": 5.0, "highest": 4.2}, "thermal_pressure_at_300_K_MPa_per_K": 3.7, "zero_point_swelling_percent_of_volume": 0.78, "volume_at_300_K_Å3_per_atom": 17.39, "density_at_300_K_g_per_cm3": 2.72, "static_bulk_modulus_GPa": 87, "bulk_modulus_at_0_K_GPa": 84, "bulk_modulus_at_300_K_GPa": 82, "heat_capacity_at_constant_pressure_at_300_K_J_per_K_mol_atoms": 23.1, "specific_heat_at_300_K_J_per_g_K": 0.812, "electrons_part_of_heat_capacity_J_per_K_mol_atoms": 0.2, "calculated_wavevectors": [{"at": "X", "modes_as_cm-1_and_gruneisen_parameter": [[77, 2.6], [77, 2.6], [97, 1.6], [97, 1.6], [102, 2.5], [102, 2.5], [111, 2.8], [111, 2.8], [114, 1.2], [114, 1.2], [130, 1.5], [130, 1.5], [133, 2.8], [133, 2.8], [134, 1.5], [134, 1.5], [136, 1.9], [136, 1.9], [138, 1.1], [138, 1.1], [142, 1.6], [142, 1.6], [148, 1.5], [148, 1.5], [150, 1.9], [150, 1.9], [151, 1.5], [151, 1.5], [152, 1.6], [152, 1.6], [160, 1.6], [160, 1.6], [168, 1.9], [168, 1.9], [169, 1.6], [169, 1.6], [170, 1.62], [170, 1.62], [170, 1.86], [170, 1.86], [172, 1.72], [172, 1.72], [178, 1.66], [178, 1.66], [181, 1.65], [181, 1.65], [185, 2.03], [185, 2.03], [191, 1.82], [191, 1.82], [193, 1.81], [193, 1.81], [194, 1.81], [194, 1.81], [197, 1.43], [197, 1.43], [197, 1.79], [197, 1.79], [201, 1.8], [201, 1.8], [204, 1.82], [204, 1.82], [215, 2.02], [215, 2.02], [216, 1.65], [216, 1.65], [223, 1.96], [223, 1.96], [223, 1.91], [223, 1.91], [223, 1.92], [223, 1.92], [225, 1.74], [225, 1.74], [227, 1.75], [227, 1.75], [237, 1.48], [237, 1.48], [239, 1.66], [239, 1.66], [244, 1.72], [244, 1.72], [244, 1.68], [244, 1.68], [249, 1.47], [249, 1.47], [253, 1.63], [253, 1.63], [253, 1.41], [253, 1.41], [256, 1.68], [256, 1.68], [262, 1.75], [262, 1.75], [266, 1.72], [266, 1.72], [270, 1.83], [270, 1.83], [271, 1.6], [271, 1.6], [274, 1.85], [274, 1.85], [281, 1.33], [281, 1.33], [284, 1.77], [284, 1.77], [285, 1.58], [285, 1.58], [286, 1.81], [286, 1.81], [299, 1.63], [299, 1.63], [301, 1.79], [301, 1.79], [324, 1.48], [324, 1.48], [327, 1.81], [327, 1.81], [328, 1.82], [328, 1.82], [331, 1.82], [331, 1.82], [332, 1.71], [332, 1.71], [348, 1.86], [348, 1.86], [369, 1.36], [369, 1.36], [383, 1.37], [383, 1.37], [393, 1.39], [393, 1.39], [400, 1.38], [400, 1.38], [426, 1.42], [426, 1.42], [438, 1.45], [438, 1.45]]}]}, "structure": {"origin_choice": 2, "cell": {"a": 14.657}, "sites": [["Mg", "8a", 0.125, 0.125, 0.125], ["Mg", "16c", 0, 0, 0], ["Ti", "16d", 0.5, 0.5, 0.5], ["Al", "48f", 0.4865, 0.125, 0.125], ["Al", "96g", 0.0589, 0.0589, 0.3253]], "relaxed_in": "r²SCAN", "starting_structure": "a calculated one from the Materials Project"}, "ground_state": {"method": "r²SCAN", "program": "dft", "energy_above_hull_meV_per_atom": 0, "magnetic_order": "none"}, "notes_on_the_results": {"notes": ["The wavevectors were chosen by the learned potentials PET-OMAD and PET-MAD, which give 18.1 and 17.4 × 10⁻⁶/K for the mean coefficient at 300 K, on structures that the potentials relaxed and DFT didn't. In our tests on smaller cells such a set typically missed a denser one's mean coefficient by 1%, and one time in ten by 4%.", "By 1300 K its mean length has changed by over 1.7%, beyond which this first-order theory isn't trusted. At face value, and if the crystal stays solid, its mean coefficient is 16.6 × 10⁻⁶/K at 1300 K, which isn't counted as a result.", "No mode at these wavevectors has a negative Grüneisen parameter.", "In DFT the crystal has no imaginary mode at the wavevectors that were calculated for these numbers, near the volume that zero-point motion gives it. The electrons are smeared by 0.25 eV, which can hide an instability that comes from states near the Fermi level. The crystal is stable throughout the zone in the learned potentials PET-OMAD, PET-MAD and PET-OMat, on structures that the potentials relaxed and DFT didn't.", "A separate calculation of its harmonic spectrum, by frozen waves, found no imaginary mode at its own wavevectors."]}, "run_times": {"this_property": ["The learned potential PET-OMAD, relaxation, and quasi-harmonic phonons in supercells (46-atom unit cell): 1.9 min on 16 vCPUs (AMD EPYC).", "The learned potential PET-MAD, relaxation, and quasi-harmonic phonons in supercells (46-atom unit cell): 3.2 min on 16 vCPUs (AMD EPYC).", "The learned potential PET-OMat, relaxation, and quasi-harmonic phonons in supercells (46-atom unit cell): 68 s on 16 vCPUs (AMD EPYC).", "r²SCAN single point, 32 runs: from 15 s (46 atoms, 4×4×4 k-mesh) to 4.3 min (92 atoms, 24 k-points) on 16 vCPUs, summing to 58 min.", "Together these used 17 vCPU-hours."]}}